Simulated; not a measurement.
{"property": "formation energy and charge levels of a defect in a 2D semiconductor or insulator", "host": "monolayer SnSe₂ (1T)", "formula": "SnSe2", "defect": "an adatom of F", "symbol": "F_ad", "series": ["Adatoms on monolayer SnSe₂, with what is put in changing", "Monolayers with F as an adatom, with the host changing"], "method": "Plane-wave PAW DFT in our DFT code, on a free-standing monolayer that repeats only in its plane, with no symmetry and no vibrations. r²SCAN+rVV10 made 114 rough relaxations in a cell of 36 sites at one k-point, from different sites, remade bonds, random moves and net spins, and from the lowest neutral shapes among 120 relaxations in the learned potential PET-MAD and in another. r²SCAN+rVV10 relaxed the lowest few at each charge in the main cell of 108 sites at Γ, and HSE06, which has no dispersion here, relaxed the lowest few of those, and each charge's shape at the next. r²SCAN+rVV10 also tried HSE06's lowest. rev-vdW-DF2 relaxed only r²SCAN+rVV10's lowest, or failing that HSE06's. Each of these three functionals has its own lattice, which is held. Forces were brought under 0.025 eV/Å. The charges from −2 to +2 were tried. The screened hybrid is a single point on HSE06's structure. It is r²SCAN with a share of exact exchange that follows the sheet's calculated screening, from 10% at short range to 100% at long range. Spin–orbit coupling is only in the values that name it, which are single points with any moment along the normal. Each listed charge's lowest state in the main cell was tested by our DFT code's search for lower electronic states. A charged cell is corrected to a lone defect by our own form of the dielectric-slab correction (after Komsa and others, Phys. Rev. X 4, 031044), with r²SCAN+rVV10's static polarisabilities and the far atoms' potentials.", "lab_check_and_known_error": "This kind missed its lab check for levels, sites and ionisation energies, and passed it for the type of doping. The levels were measured by tunnelling in Mo and W dichalcogenides on substrates, while these sheets are free, and are themselves uncertain by 0.1 to 0.35 eV. With spin–orbit shifts added, HSE06's one-electron levels missed 21 measured depths by 0.30 eV on average (14% of the gap, against a mark of 10%), mostly by being shallower, and ordered 87% of clearly different pairs rightly. Its charge transition levels missed 12 by 0.29 eV (15%), the screened hybrid's by 0.27 (14%), and both ordered only 55% rightly. HSE06 had the measured type of doping in 24 of 26 cases, and the site, shape or spin in 10 of 14, some of them measured on thicker crystals, and two hosts' ionisation energies missed by 3% on average. Before doubtful measurements were set aside those were 25 of 29, 10 of 15 and, for three hosts, 6%. No formation energy was checked against a measurement. In r²SCAN+rVV10, and mostly in Mo and W dichalcogenides, a cell about twice as large moved formation energies and levels by 0.02 eV on average (under 1% of the mean energy or gap), though a shallow carrier's can move by 0.2. In that functional VASP repeated 49 formation energies to 0.02 eV on average (0.7% of their mean size), and 99 levels to under 0.01 eV (0.3% of the gap). In 59 cases from across this kind, a search with three times the starts found an HSE06 state that was over 0.1 eV lower (4% of a typical gap) at 10 of 195 charges, by up to 0.85 eV, though at none in a Mo or W dichalcogenide.", "definitions": "A defect counts as named while its guests stay near their sites and no other atom leaves its own by most of a bond. Other defects of the same atoms, such as swaps, weren't searched in full. Charge transition levels are thermodynamic, between the lowest shapes and spins found at each charge, and include the weakly screened energy of charging a sheet in vacuum. Of the band gaps, only the screened hybrid's and G₀W₀'s have that energy too, so a level just beyond another method's edge (a negative depth) can be inside a free sheet's gap. The screened hybrid's depths can be a few tenths of an eV too large, as its gap is mostly wider than G₀W₀'s and lacks spin–orbit coupling. A substrate or a dielectric would narrow the gap, and make donors and acceptors shallower. A carrier spreads over the cell if its mean weight on the outer half of the atoms is over 60% of that on all. A charge that is only such a carrier isn't counted, and a method that doesn't hold a charge has no value for its levels. A defect that is positive at mid-gap acts as a donor, and one that is negative as an acceptor, while a neutral one may still be a deep trap. There two charges are given where a level lies within 0.1 eV, and a neutral defect's spread carrier counts as given up. The screening length is 2π times the in-plane polarisability. One-electron levels are Kohn–Sham eigenvalues above that method's valence band, aligned by the far atoms with no charge correction. They're among the ten bands on either side of the last filled one, less those that spread over the cell. Without spin or spin–orbit coupling each holds two electrons. HSE06's solid reservoirs have r²SCAN+rVV10's cells, which are scaled to its own minimum unless they hold layers, chains or molecules. In a limit that is rich in one of the host's elements, the monolayer sets the other's, and no further compound is considered. A method in which the monolayer is unstable against its elements has no such limits. Heights count from the bent sheet, and nearest atoms are in Å from the defect's middle, with z along the normal. Moments are Hirshfeld's. A small v is a vacancy.", "notes": ["In HSE06 and r²SCAN+rVV10 neutral F_ad is metastable, since the same atoms are lower as another defect, which is described at the end. No barrier between them was calculated, and no other neutral value is of that form.", "At the charge 0 the atoms ended as another defect than HSE06's, or didn't settle, in rev-vdW-DF2, so those values are left out.", "At the charge -2, r²SCAN+rVV10 didn't hold a further electron at the defect.", "The charge +3 wasn't tried, and may be stable too.", "In HSE06 and the screened hybrid the charge +2 is stable over less than 0.15 eV, which is within the method's error."], "host_values": {"lattice_constants_Å": {"HSE06": [3.823], "r²SCAN+rVV10": [3.815], "rev-vdW-DF2": [3.848]}, "bonds_in_HSE06_Å": {"Sn–Se": [2.7]}, "band_gap_eV": {"HSE06": 1.52, "screened hybrid": 2.36, "r²SCAN+rVV10": 1.1, "rev-vdW-DF2": 0.71, "r²SCAN+rVV10 with spin–orbit coupling": 1.08, "G₀W₀ from r²SCAN, on HSE06's structure": 2.19}, "valence_band_from_the_vacuum_eV": {"HSE06": -6.58, "screened hybrid": -7.05, "r²SCAN+rVV10": -6.34, "rev-vdW-DF2": -6.17, "r²SCAN+rVV10 with spin–orbit coupling": -6.29}, "static_screening_length_in_r²SCAN+rVV10_Å": 57.8, "carriers_trapped_by_the_perfect_sheet": {"about": "In the same cells and methods, the sheet with no defect was searched for a pair of holes or of electrons that traps itself, from joined atoms and broken bonds, and in HSE06 for a single carrier, from a few distortions. A positive depth means that they are lower trapped than in the band, and a negative one that the state is metastable. No barrier to trapping was calculated, and none of this was checked against a measurement.", "states": [{"carriers": "two holes", "structure_in_HSE06": "Of the host's atoms, these have drawn together: Se–Se from 3.82 to 2.39 Å. Of the host's atoms, these have drawn apart: Se–Sn from 2.70 to 3.85 Å (×2). The sheet bends by 0.2 Å across the cell.", "transition": "(+2/0)", "above_the_valence_band_eV": {"HSE06": -0.08, "screened hybrid": 0.24, "r²SCAN+rVV10": -0.44}}]}, "formation_energy_eV_per_formula_unit": {"HSE06": -1.22, "r²SCAN+rVV10": -1.11, "rev-vdW-DF2": -0.81}}, "formation_energy_when_neutral_eV": {"caution": "Some of these results are doubtful; see the notes after them.", "from F₂ gas": {"HSE06": -0.98, "r²SCAN+rVV10": -1.21}, "notes_on_the_results": {"caution": ["At the charge 0 the same atoms were 0.8 eV lower as another defect, in HSE06, which isn't counted."]}}, "energy_released_as_the_free_neutral_atom_joins_the_sheet_eV": {"HSE06": 1.76, "r²SCAN+rVV10": 2.08}, "charge_with_the_Fermi_level_at_mid_gap": {"HSE06": "+1 or 0", "screened hybrid": "+1 or 0", "r²SCAN+rVV10": "0"}, "charges_stable_within_the_gap": {"HSE06": [2, 1, 0, -1], "screened hybrid": [2, 1, 0, -1]}, "charge_transition_levels": [{"transition": "(+2/+1)", "caution": "Some of these results are doubtful; see the notes after them.", "from_the_vacuum_eV": {"HSE06": -6.55, "screened hybrid": -6.67, "r²SCAN+rVV10": -6.65, "rev-vdW-DF2": -6.52, "r²SCAN+rVV10 with spin–orbit coupling": -6.65}, "above_the_valence_band_eV": {"HSE06": 0.03, "screened hybrid": 0.38, "r²SCAN+rVV10": -0.32, "rev-vdW-DF2": -0.35, "r²SCAN+rVV10 with spin–orbit coupling": -0.36}, "below_the_conduction_band_eV": {"HSE06": 1.49, "screened hybrid": 1.98, "r²SCAN+rVV10": 1.42, "rev-vdW-DF2": 1.06, "r²SCAN+rVV10 with spin–orbit coupling": 1.44}, "notes_on_the_results": {"caution": ["In HSE06 and the screened hybrid the perfect sheet's own level for trapped holes is deeper than this one or within 0.2 eV of it, so in this step the defect holds them little better, if at all. At the charge +2 the same atoms were 1.0 eV lower as another defect, in r²SCAN+rVV10's rough search, which isn't counted. At the charge +1 the same atoms were 1.2 eV lower as another defect, in HSE06, which isn't counted."]}}, {"transition": "(+1/0)", "caution": "Some of these results are doubtful; see the notes after them.", "from_the_vacuum_eV": {"HSE06": -5.72, "screened hybrid": -5.96, "r²SCAN+rVV10": -5.95, "r²SCAN+rVV10 with spin–orbit coupling": -5.94}, "above_the_valence_band_eV": {"HSE06": 0.86, "screened hybrid": 1.08, "r²SCAN+rVV10": 0.39, "r²SCAN+rVV10 with spin–orbit coupling": 0.36}, "below_the_conduction_band_eV": {"HSE06": 0.66, "screened hybrid": 1.28, "r²SCAN+rVV10": 0.72, "r²SCAN+rVV10 with spin–orbit coupling": 0.72}, "notes_on_the_results": {"caution": ["At the charge +1 the same atoms were 1.2 eV lower as another defect, in HSE06, which isn't counted. At the charge 0 the same atoms were 0.8 eV lower as another defect, in HSE06, which isn't counted."]}}, {"transition": "(0/-1)", "caution": "Some of these results are doubtful; see the notes after them.", "from_the_vacuum_eV": {"HSE06": -5.67, "screened hybrid": -5.66, "r²SCAN+rVV10": -5.52, "r²SCAN+rVV10 with spin–orbit coupling": -5.52}, "above_the_valence_band_eV": {"HSE06": 0.9, "screened hybrid": 1.39, "r²SCAN+rVV10": 0.82, "r²SCAN+rVV10 with spin–orbit coupling": 0.77}, "below_the_conduction_band_eV": {"HSE06": 0.62, "screened hybrid": 0.97, "r²SCAN+rVV10": 0.29, "r²SCAN+rVV10 with spin–orbit coupling": 0.31}, "notes_on_the_results": {"caution": ["At the charge 0 the same atoms were 0.8 eV lower as another defect, in HSE06, which isn't counted."]}}], "agreement_of_the_methods": "HSE06 and r²SCAN+rVV10 agree on the sign of the formation energy from the elements, and span 0.23 eV, or 19% of the largest. HSE06, screened hybrid and r²SCAN+rVV10 agree on its charge at mid-gap, though a level lies close to there. From the vacuum, the 4 functionals' (+2/+1) levels span 0.15 eV, or 10% of HSE06's gap. From the vacuum, the 3 functionals' (+1/0) levels span 0.24 eV, or 16% of HSE06's gap. From the vacuum, the 3 functionals' (0/-1) levels span 0.15 eV, or 10% of HSE06's gap.", "states": [{"charge": 2, "method": "HSE06", "net_spin_μB": 1, "structure": "One Sn lies 1.99 Å along the normal and 0.09 Å sideways from a site of Sn, with 1 F at 1.92 Å and 4 Se at 2.53, 2.55, 2.57 and 3.01 Å. From it, that site's other neighbours are 2 Se at 4.26 and 4.28 Å. One Se lies 1.01 Å along the normal and 0.09 Å sideways from a site of Sn, with 2 Se at 2.34 Å and 1 Sn at 3.01 Å. One F lies 2.35 Å beyond the sheet's outer plane of atoms, in line with a site of Sn along the normal, with 1 Sn at 1.92 Å. A site of Se is empty, and around it Sn–Sn is 4.17 Å, against 3.82 Å in the perfect sheet. Those two sites are 2.70 Å apart. The sheet bends by 0.2 Å across the cell.", "largest_moments_μB": ["Sn 0.26", "Se 0.17", "Se 0.16", "Se 0.11", "Se 0.10"], "Bader_charges_e": ["Sn +1.65", "Se -0.07", "F -0.72"], "one_electron_levels_in_the_gap_eV": {"HSE06": ["0.69: up, filled, 68% on Se, 32% on Sn", "1.35: down, empty, 67% on Se, 33% on Sn"], "r²SCAN+rVV10 with spin–orbit coupling": ["0.57: filled", "0.89: empty"]}, "charge_correction_eV": 2.12, "nearest_atoms": ["Sn -0.54 -0.26 2.18", "Se -0.39 -0.25 -0.82", "F -0.53 -0.30 4.10", "Se -2.40 0.72 -1.51", "Se -0.53 -2.51 -1.46", "Se -0.58 2.26 1.97", "Se -2.71 -1.57 1.94", "Se 1.66 -1.57 2.03", "Sn 1.45 3.12 0.06", "Sn 3.66 -0.39 0.49", "Se 3.25 -2.32 -1.24", "Se 5.22 0.72 -1.38", "Se 3.40 4.09 -1.56", "Se -0.57 4.09 -1.51", "Sn 1.48 -3.67 0.26", "Se 3.35 1.87 1.68", "Sn -2.44 -3.68 0.19", "Sn -4.38 -0.30 0.16", "Sn -2.42 3.11 0.16"], "next_states_found": [{"higher_by_eV": {"HSE06": 0.11}, "net_spin_μB": 1, "structure": "One Sn lies 1.74 Å along the normal and 0.05 Å sideways from a site of Sn, with 1 F at 1.93 Å and 4 Se at 2.55, 2.58 (×2) and 2.81 Å. From it, that site's other neighbours are 2 Se at 4.00 and 4.23 Å. One Se lies 1.05 Å along the normal and 0.39 Å sideways from a site of Sn, with 2 Se at 2.31 and 2.84 Å and 1 Sn at 2.81 Å. One F lies 2.12 Å beyond the sheet's outer plane of atoms, in line with a site of Sn along the normal, with 1 Sn at 1.93 Å. A site of Se is empty, and around it Sn–Sn is 4.33 Å, against 3.82 Å in the perfect sheet. Those two sites are 2.70 Å apart. The sheet bends by 0.2 Å across the cell."}]}, {"charge": 1, "method": "HSE06", "net_spin_μB": 0, "structure": "One Sn lies 1.78 Å along the normal and 0.22 Å sideways from a site of Sn, with 1 F at 1.94 Å and 4 Se at 2.56, 2.58 (×2) and 2.91 Å. From it, that site's other neighbours are 2 Se at 3.92 and 4.24 Å. One Se lies 0.56 Å inwards and 1.30 Å sideways from a site of Se, with 1 Se at 2.33 Å and 2 Sn at 2.86 and 2.91 Å. From it, that site's other neighbours are 1 Sn at 3.79 Å. One F lies 2.16 Å beyond the sheet's outer plane of atoms, in line with a site of Sn along the normal, with 1 Sn at 1.94 Å. Those two sites are 2.70 Å apart. The sheet bends by 0.2 Å across the cell.", "Bader_charges_e": ["Sn +1.64", "Se -0.33", "F -0.74"], "one_electron_levels_in_the_gap_eV": {"HSE06": ["0.16: filled, 91% on Se, 9% on Sn"], "r²SCAN+rVV10 with spin–orbit coupling": ["0.17 (×2): filled"]}, "charge_correction_eV": 0.49, "nearest_atoms": ["Sn -0.45 -0.27 1.98", "Se 0.08 0.43 -0.80", "F -0.43 -0.36 3.92", "Se -2.14 0.88 -1.36", "Se -2.60 -1.65 1.85", "Se -0.71 2.29 2.17", "Se 1.62 -1.81 1.99", "Se -0.53 -2.78 -1.43", "Sn 1.12 2.91 0.16", "Sn 3.49 -0.64 0.43", "Se 3.09 3.82 -1.49", "Se 3.22 -2.53 -1.36", "Se 3.07 1.66 1.58", "Se 5.08 0.56 -1.41", "Se -0.66 4.10 -1.40", "Sn -4.35 -0.46 0.22", "Sn -2.54 3.02 0.27", "Sn -2.39 -3.84 0.01", "Sn 1.28 -3.83 0.09"], "next_states_found": [{"higher_by_eV": {"HSE06": 0.02}, "net_spin_μB": 0, "structure": "One F lies 0.37 Å beyond the sheet's outer plane of atoms, leaning from its nearest atom, with 1 Se at 1.81 Å. Of the host's atoms, these have drawn apart: Se–Sn from 2.70 to 3.82 Å."}, {"higher_by_eV": {"HSE06": 0.12}, "net_spin_μB": 0, "structure": "One F lies 1.52 Å beyond the sheet's outer plane of atoms, leaning from its nearest atom, with 1 Se at 1.75 Å. Of the host's atoms, these have drawn apart: Se–Sn from 2.70 to 3.24 Å."}]}, {"charge": 0, "method": "HSE06", "net_spin_μB": 1, "structure": "One F lies 0.15 Å beyond the sheet's outer plane of atoms, leaning from its nearest atom, with 1 Sn at 2.01 Å. Of the host's atoms, these have drawn apart: Se–Sn from 2.70 to 3.95 Å. The sheet bends by 0.2 Å across the cell.", "largest_moments_μB": ["Se 0.65", "F 0.10"], "Bader_charges_e": ["F -0.75"], "one_electron_levels_in_the_gap_eV": {"HSE06": ["0.26: up, filled, 84% on Se, 9% on Sn, 7% on F"], "r²SCAN+rVV10 with spin–orbit coupling": ["0.32: filled"]}, "nearest_atoms": ["F 0.00 0.00 1.92", "Sn -1.02 0.60 0.29", "Se 2.01 -1.14 2.13", "Se -2.94 -0.58 1.73", "Se -0.95 2.85 1.73", "Se -0.70 -1.65 -1.14", "Sn 1.21 -2.91 0.28", "Se 1.09 1.45 -1.14", "Sn 3.14 0.43 0.28", "Se -0.77 -3.97 1.79", "Se 3.06 2.67 1.78"], "next_states_found": [{"higher_by_eV": {"HSE06": 0.14}, "net_spin_μB": 1, "structure": "One Sn lies 2.08 Å along the normal from a site of Sn, with 1 F at 1.93 Å and 3 Se at 2.54 Å. From it, that site's other neighbours are 3 Se at 4.03 (×2) and 4.26 Å. One F lies 2.45 Å beyond the sheet's outer plane of atoms, in line with a site of Sn along the normal, with 1 Sn at 1.93 Å. Around a taken site of Sn, Se–Se has closed from 3.82 to 3.28 Å. The sheet bends by 0.2 Å across the cell."}, {"higher_by_eV": {"HSE06": 0.31}, "net_spin_μB": 1, "structure": "One Sn lies 1.79 Å along the normal and 0.21 Å sideways from a site of Sn, with 1 F at 1.95 Å and 4 Se at 2.55, 2.58 (×2) and 2.92 Å. From it, that site's other neighbours are 2 Se at 3.91 and 4.23 Å. One Se lies 0.56 Å inwards and 1.29 Å sideways from a site of Se, with 1 Se at 2.33 Å and 2 Sn at 2.86 and 2.92 Å. From it, that site's other neighbours are 1 Sn at 3.78 Å. One F lies 2.17 Å beyond the sheet's outer plane of atoms, in line with a site of Sn along the normal, with 1 Sn at 1.95 Å. Those two sites are 2.70 Å apart. The sheet bends by 0.2 Å across the cell."}]}, {"charge": -1, "method": "HSE06", "net_spin_μB": 0, "structure": "One Sn lies 2.03 Å along the normal from a site of Sn, with 1 F at 1.94 Å and 3 Se at 2.54 Å. From it, that site's other neighbours are 3 Se at 4.14 Å. One F lies 2.40 Å beyond the sheet's outer plane of atoms, in line with a site of Sn along the normal, with 1 Sn at 1.94 Å.", "Bader_charges_e": ["Sn +1.62", "F -0.75"], "one_electron_levels_in_the_gap_eV": {"HSE06": ["0.28 (×2): filled, 93% on Se, 7% on Sn"], "r²SCAN+rVV10 with spin–orbit coupling": ["0.33 (×2): filled", "0.36 (×2): filled"]}, "charge_correction_eV": 0.62, "nearest_atoms": ["Sn 0.00 0.00 2.14", "F 0.00 0.00 4.07", "Se 2.19 -1.26 1.89", "Se -2.19 -1.26 1.89", "Se 0.00 2.52 1.89", "Se 0.00 -2.18 -1.38", "Se 1.89 1.09 -1.39", "Se -1.89 1.09 -1.39", "Sn -1.95 3.25 0.01", "Sn 3.79 0.07 0.01", "Sn 1.95 3.25 0.01", "Sn -3.79 0.07 0.01", "Sn 1.84 -3.32 0.01", "Sn -1.84 -3.32 0.01"], "next_states_found": [{"higher_by_eV": {"HSE06": 0.57}, "net_spin_μB": 0, "structure": "One Se lies 0.43 Å outwards and 1.24 Å sideways from a site of Se, with 2 Sn at 2.61 Å. From it, that site's other neighbours are 1 Sn at 4.18 Å. One F lies 0.14 Å outwards and 1.37 Å sideways from a site of Se, with 1 Sn at 1.96 Å. The sheet bends by 0.3 Å across the cell."}]}], "lowest_neutral_shapes_of_the_search": [{"method": "r²SCAN+rVV10, roughly, in the small cell", "above_the_lowest_eV": 0.0, "net_spin_μB": 1, "structure": "One F lies 0.13 Å beyond the sheet's outer plane of atoms, leaning from its nearest atom, with 1 Sn at 2.02 Å. Of the host's atoms, these have drawn apart: Se–Sn from 2.71 to 3.94 Å."}, {"method": "r²SCAN+rVV10, roughly, in the small cell", "above_the_lowest_eV": 0.07, "net_spin_μB": 1, "structure": "One Sn lies 2.04 Å along the normal from a site of Sn, with 1 F at 1.93 Å and 3 Se at 2.55 Å. From it, that site's other neighbours are 3 Se at 4.06 (×2) and 4.14 Å. One F lies 2.41 Å beyond the sheet's outer plane of atoms, in line with a site of Sn along the normal, with 1 Sn at 1.93 Å."}, {"method": "r²SCAN+rVV10, roughly, in the small cell", "above_the_lowest_eV": 0.16, "net_spin_μB": 1, "structure": "One F lies 1.30 Å beyond the sheet's outer plane of atoms, leaning from its nearest atom, with 1 Se at 1.89 Å."}], "the_same_neutral_atoms_as_another_defect": {"lower_by_eV": {"HSE06": 0.83, "r²SCAN+rVV10": 0.84}, "method": "HSE06", "net_spin_μB": 1, "structure": "One Se lies 0.88 Å beyond the sheet's outer plane of atoms, bridging two atoms, with 1 Se at 2.29 Å and 1 Sn at 2.60 Å. One F lies 0.57 Å inwards and 0.60 Å sideways from a site of Se, with 2 Sn at 2.12 and 2.31 Å. From it, that site's other neighbours are 1 Sn at 3.14 Å. Of the host's atoms, these have drawn apart: Se–Sn from 2.70 to 3.67 Å. The sheet bends by 0.2 Å across the cell."}, "run_times": ["r²SCAN+rVV10 single point in our DFT code (36 atoms): 18 s on 4 vCPUs (AMD EPYC).", "r²SCAN+rVV10 rough relaxations of the search, up to eight in turn, in our DFT code, 19 runs (37 atoms): 63 to 2,926 s each on 4 vCPUs (AMD EPYC, Intel Xeon).", "relaxations with a learned potential, and not DFT (37 atoms): 10 s on one shared H100.", "relaxations with the learned potential PET-MAD, and not DFT (37 atoms): 278 s on 16 vCPUs (AMD EPYC).", "r²SCAN+rVV10 single point in our DFT code, 6 runs (108 to 109 atoms): 59 to 178 s each on 16 vCPUs (AMD EPYC, Intel Xeon).", "r²SCAN+rVV10 relaxation in our DFT code, 13 runs (109 atoms): 124 to 1,666 s each on 16 vCPUs (AMD EPYC, AMD EPYC 9755, Intel Xeon).", "HSE06 single point in our DFT code (108 atoms): 17 s on one H200.", "HSE06 relaxation in our DFT code, 4 runs (109 atoms): 432 to 1,836 s each on 16 vCPUs (AMD EPYC, Intel Xeon).", "HSE06 relaxation in our DFT code, 10 runs (109 atoms): 17 to 40 s each on one H200.", "r²SCAN+rVV10 search for a lower electronic state in our DFT code, 6 runs (109 atoms): 293 to 449 s each on 16 vCPUs (AMD EPYC, Intel Xeon).", "HSE06 search for a lower electronic state in our DFT code, 4 runs (109 atoms): 44 to 54 s each on one H200.", "HSE06 search for a lower electronic state in our DFT code (109 atoms): 56 s on one H100.", "screened hybrid single point in our DFT code (108 atoms): 58 s on one H200.", "screened hybrid single point with a search for a lower electronic state in our DFT code (109 atoms): 167 s on one H100.", "rev-vdW-DF2 single point in our DFT code (108 atoms): 41 s on 16 vCPUs (AMD EPYC).", "rev-vdW-DF2 relaxation with a search for a lower electronic state in our DFT code, 4 runs (109 atoms): 141 to 684 s each on 16 vCPUs (AMD EPYC, Intel Xeon).", "r²SCAN+rVV10 spin–orbit single point in our DFT code (108 atoms): 20 s on one H200.", "r²SCAN+rVV10 spin–orbit single point with a search for a lower electronic state in our DFT code (109 atoms): 49 s on one H100.", "HSE06 search for a lower electronic state in our DFT code, in which at least one calculation stopped for want of memory (109 atoms): 1,150 s on 16 vCPUs (AMD EPYC).", "HSE06 search for a lower electronic state in our DFT code (109 atoms): 1,191 s on 60 vCPUs (Intel Xeon).", "screened hybrid single point with a search for a lower electronic state in our DFT code, 3 runs (109 atoms): 63 to 149 s each on one H200.", "r²SCAN+rVV10 spin–orbit single point with a search for a lower electronic state in our DFT code, 3 runs (109 atoms): 14 to 40 s each on one H200."]}